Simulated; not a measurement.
{"formula": "TiVW", "space_group": "P4/nmm", "property": "plasma frequency and Fermi velocity", "method": {"name": "r²SCAN", "program": "The DFT code and BoltzTraP2 26.3.1", "known_error": "In our tests on 28 metals, its plasma frequencies missed the measured ones by 13% in the median and were mostly too high, most of all in the magnets Fe and FeSn, at 1.7 and 2.6 times the measured."}, "notes": ["BoltzTraP2 interpolated the bands from 759 irreducible k-points. The sums over the Fermi surface are at 300 K, without spin–orbit coupling. The plasma frequency is Drude's, unscreened. All electrons are taken to have one mean free path λ, which isn't calculated. Correlations that make electrons heavier are left out.", "These are the figures of the magnetic order that is given, and can change much with that order.", "The remaining notes are on the crystal's structure and ground state.", "r²SCAN can give a metal moments that are too large, or that the real one lacks, and can choose the wrong order."], "values": {"plasma_frequency_eV": 4.92, "rms_fermi_velocity_1e5_m_per_s": 3.59, "resistivity_times_mean_free_path_1e-16_ohm_m2": 7.61, "lowest_plasma_frequency_eV": 2.26, "highest_plasma_frequency_eV": 5.82, "resistivity_times_mean_free_path_along_best_axis_1e-16_ohm_m2": 5.48, "resistivity_times_mean_free_path_along_worst_axis_1e-16_ohm_m2": 33.9}, "structure": {"origin_choice": 2, "cell": {"a": 3.113, "c": 9.509}, "sites": [["Ti", "2c", 0.25, 0.25, 0.1007], ["V", "2c", 0.25, 0.25, 0.4194], ["W", "2c", 0.25, 0.25, 0.732]], "relaxed_in": "r²SCAN", "starting_structure": "a calculated one from the Alexandria database"}, "ground_state": {"method": "r²SCAN", "program": "dft", "energy_above_hull_meV_per_atom": 77, "magnetic_order": "antiferromagnetic"}, "notes_on_the_results": {"notes": ["The plasma frequency is 5.82 eV in the ab plane and 2.26 along c, with a root mean square of 4.92. On their own k-mesh, these sums have 1.10 states per eV and atom at the Fermi level.", "The resistivity times λ is 5.48 × 10⁻¹⁶ Ω m² in the ab plane and 33.9 along c, with a harmonic mean of 7.61."]}, "run_times": {"this_property": ["r²SCAN single point with band energies, 8 runs (12 atoms, 484 k-points, spin-polarised): from 17 s (bands at 63 k-points) to 63 s (bands at 320 k-points) on 16 vCPUs (Intel Xeon), summing to 6.4 min.", "BoltzTraP2, band interpolation and Boltzmann transport, 4 runs (12 atoms, 36 bands): from 5 s (63 irreducible k-points) to 12 s (759 irreducible k-points) on 4 vCPUs (AMD EPYC), summing to 31 s.", "Together these used 1.7 vCPU-hours."]}}